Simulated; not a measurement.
{"formula": "Ca6VN5", "space_group": "P6_3/mcm", "property": "relaxed structure and formation energy", "method": {"name": "r²SCAN", "program": "dft", "known_error": "On compounds other than oxides and halides in our tests, it missed measured formation enthalpies by 0.06 eV per atom and volumes by 1.6% on average. Its competing phases and elements may have used any of our builds. Put on one zero, their energies agreed within 0.13 meV per atom in nine of ten, but about one magnetic run in fifty ended in another state."}, "notes": ["A learned potential took the relaxation's first steps, and DFT finished it. No distortion of lower symmetry was looked for, except any that an order of spins or orbitals brings, so the crystal may be unstable against one.", "The hull is built from a list of measured and predicted phases of these elements, in the same method. Most of those were relaxed by a learned potential and then loosely by DFT, which in a few left the potential's cell as it was.", "In our tests the cohesive energies of 22 transition metals missed by 0.4 eV per atom on average, and a compound carries its elements' errors in proportion.", "A label such as N1 counts that element's sites, in the structure's order.", "The formation energy is relative to fcc Ca, bcc V and N₂ molecules.", "Our list of phases has no other structure of this formula, so none was compared.", "The gap in r²SCAN is typically 20 to 30% too narrow, by our tests."], "values": {"formation_energy_eV_per_atom": -1.143, "energy_above_hull_meV_per_atom": 39, "cohesive_energy_eV_per_atom": 4.57, "band_gap_eV": 1.45, "gap_is_direct": false, "least_direct_gap_eV": 1.47, "density_g_per_cm3": 2.89, "volume_Å3_per_atom": 17.32, "magnetic_order": "none", "dimensions_of_bonding": 3, "is_polar": false, "nearest_neighbours_Å": {"V–N": 1.8, "Ca–N": 2.4}, "neighbours": {"Ca": "5 N (2 at 2.40, 1 at 2.53 and 2 at 2.76 Å) [CaN₅ square pyramid]", "V": "3 N at 1.80 Å [VN₃ trigonal plane]", "N1": "6 Ca at 2.40 Å", "N2": "1 V at 1.80 Å and 6 Ca (2 at 2.53 and 4 at 2.76 Å)"}, "shortest_distances_of_other_pairs_Å": {"Ca–V": 2.99, "Ca–Ca": 3.15}, "lowest_mixture_of_other_formulas": [{"formula": "Ca5VN5", "space_group": "Pbcm", "share_of_atoms": 0.458, "formation_energy_eV_per_atom": -1.285, "structure_is_from": "the Materials Project"}, {"formula": "Ca3VN3", "space_group": "Cmcm", "share_of_atoms": 0.292, "formation_energy_eV_per_atom": -1.264, "structure_is_from": "the Materials Project"}, {"formula": "Ca2N", "space_group": "R-3m", "share_of_atoms": 0.25, "formation_energy_eV_per_atom": -0.897, "structure_is_from": "the Materials Project"}], "energy_above_that_mixture_meV_per_atom": 39}, "structure": {"cell": {"a": 6.258, "c": 12.256}, "sites": [["Ca", "12k", 0.4017, 0, 0.1184], ["V", "2a", 0, 0, 0.25], ["N", "4d", "1/3", "2/3", 0], ["N", "6g", 0.713, 0, 0.25]], "relaxed_in": "r²SCAN", "before_relaxation": {"source": "a guess, made by putting other elements into another crystal's structure, and relaxing or resizing it with learned potentials", "space_group": "P6_3/mcm", "cell": {"a": 6.275, "c": 12.292}, "sites": [["Ca", "12k", 0.4009, 0, 0.118], ["V", "2a", 0, 0, 0.25], ["N", "4d", "1/3", "2/3", 0], ["N", "6g", 0.7134, 0, 0.25]]}}, "notes_on_the_results": {"notes": ["Through its 5 N, Ca shares a face with 1 Ca, edges with 5 Ca and 1 V, and corners with 12 Ca (Ca–N–Ca 104 to 162°) and 1 V. Through its 3 N, V shares edges with 6 Ca, and corners with 6 Ca.", "The relaxed crystal is itself among the listed phases, one built by analogy with a form of Ca₆MnN₅.", "No moments survive from a start with parallel spins.", "The band gap is indirect, from K to M. The least direct gap lies at M."]}, "run_times": {"relaxation_and_ground_state": ["The learned potential PET-OMat, first guess at the structure, which DFT may not use (24 atoms): 9 s on 4 vCPUs (AMD EPYC).", "r²SCAN single point, 2 runs (24 atoms): 11 s (108 k-points) and 20 s (32 k-points, spin-polarised) on 4 vCPUs (AMD EPYC).", "r²SCAN relaxation (24 atoms, 32 k-points, 5 steps): 20 s on 4 vCPUs (AMD EPYC).", "r²SCAN single point with band energies, 2 runs (24 atoms, 32 k-points): 13 s (bands at 32 k-points) and 14 s (bands at 40 k-points) on 16 vCPUs (AMD EPYC).", "Together these used 11 vCPU-minutes."]}}